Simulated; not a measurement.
{"material": "NbCrN on SiGe(110)", "family": "metallic compounds on silicon and germanium", "design": {"semiconductor": "SiGe", "face": "(110)", "contact": "NbCrN"}, "name": "NbCrN on SiGe(110)", "semiconductor": "SiGe", "semiconductor_face": "(110)", "contact": "NbCrN", "contact_structure": "relaxed from COD 1528599", "contact_space_group": "P4/nmm", "spin": "none, so any magnetic order is left out", "terminating_element": null, "segregated_element": null, "method": "Periodic cells of alternating semiconductor and contact, each with two interfaces and its own orientation of the contact, which takes the strain. The learned potential PET-MAD chose each cell's endings and arrangement. Our DFT code then relaxed all but the semiconductor's middle in r²SCAN (PAW, 480 eV). A barrier joins r²SCAN's Fermi level to the bulk's HSE06 band edges through the electrostatic potential in that middle, with spin–orbit coupling in the valence edge. It and the interface energy are means of the cell's two interfaces. The interface energy is against the bulk semiconductor and the strained contact, whose strain energy is the learned potential's, at the chemical potentials given, which are in the middle of any range that is left free, and against the pure element for any added atoms. That with no reservoir has each cell at the potentials that favour it least, of those that the two crystals allow. A relaxation has settled once its forces are under 0.12 eV/Å and the next step promises under 0.03 eV, or once they are under 0.35 eV/Å and two steps have gained under 0.03 eV.", "check_against_measurements": {"summary": "This method failed its comparison with measurements on such contacts. Against published barriers of 12 compound contacts on Si and Ge, half of them sputtered nitrides and most with one reading, it was 0.30 eV off (root mean square). The difference between two contacts was 0.36 eV off, which is worse than the 0.26 eV of predicting none, and had the right sign in only 7 of 18 pairs that differ by 0.2 eV or more. Three of the nitrides, including the worst miss, had an amorphous layer at the interface, which the calculation lacks, but it fails without them too. SiGe and interface energies are unchecked. So these values are this method's, and aren't known to be a real contact's.", "properties": {}}, "notes": ["with one cell, the barrier is that of the arrangement found, and another search could give a different one", "every interface is clean and at 0 K; the search lets the outer 3 to 4 Å of each crystal mix, which for a reactive metal can take up most or all of the contact, as that may be only 11 Å thick", "the search is short and can miss the lowest arrangement, and the barriers have no image lowering or band bending", "the k-mesh is shifted to leave out the zone's centre, so states at a band's very edge aren't sampled; a negative barrier means that the Fermi level lies in the band, and its size is rough", "VASP supplied the band edges' small steps from the k-mesh to the true extrema, and the spin–orbit shift", "SiGe is an ordered crystal, which stands for the alloy with equal parts"], "electron_barrier_eV": 0.61, "hole_barrier_eV": 0.42, "hse06_band_gap_eV": 1.03, "interface_energy_J_per_m2": 0.23, "interface_energy_with_no_reservoir_J_per_m2": 2.1, "values_are": "means over the cells", "cells_without_a_result": 0, "barrier_standard_error_eV": 0.14, "barrier_standard_error_is": "from the 0.14 eV by which such a contact's cells usually scatter", "chemical_potentials_against_the_elements_eV": {"Si": 0.01, "Ge": 0.01, "Nb": -0.89, "Cr": -0.89, "N": -0.89}, "cells": [{"contact_face": "(001)", "contact_strains_percent": [3.0, -2.9], "area_angstrom2": 108.7, "formula": "Cr48Ge70N72Nb74Si70", "electron_barrier_eV": 0.61, "hole_barrier_eV": 0.42, "interface_energy_J_per_m2": 0.23, "k_mesh": [4, 2, 1], "largest_force_eV_per_angstrom": 0.21, "relaxation_settled": true, "thickest_mixed_layer_angstrom": 0.0, "contact_atoms": 194, "contact_atoms_over_3.6_angstrom_from_the_semiconductors": 146, "structure_from_the_learned_potential": {"lattice_angstrom": [[-7.841, 5.545, 0.0], [-3.921, -11.089, 0.0], [-0.982, 6.688, 47.914]], "species": ["Nb", "Nb", "Nb", "Nb", "Nb", "Nb", "Nb", "Nb", "Nb", "Nb", "Nb", "Nb", "N", "N", "N", "N", "N", "N", "N", "N", "N", "N", "N", "N", "N", "N", "N", "N", "N", "N", "N", "N", "N", "N", "N", "N", "Nb", "Nb", "Nb", "Nb", "Nb", "Nb", "Nb", "Nb", "Nb", "Nb", "Nb", "Nb", "Nb", "Ge", "Si", "Si", "Ge", "Ge", "Ge", "Si", "Si", "Si", "Ge", "Si", "Si", "Ge", "Ge", "Ge", "Si", "Si", "Si", "Ge", "Ge", "Ge", "Si", "Ge", "Ge", "Si", "Ge", "Si", "Si", "Ge", "Si", "Si", "Si", "Si", "Si", "Si", "Ge", "Ge", "Ge", "Ge", "Ge", "Si", "Si", "Si", "Si", "Si", "Ge", "Ge", "Ge", "Ge", "Ge", "Si", "Si", "Si", "Si", "Si", "Ge", "Ge", "Ge", "Ge", "Ge", "Si", "Si", "Si", "Si", "Si", "Ge", "Ge", "Ge", "Ge", "Ge", "Si", "Si", "Si", "Si", "Si", "Ge", "Ge", "Ge", "Ge", "Ge", "Si", "Si", "Si", "Si", "Si", "Ge", "Ge", "Ge", "Ge", "Ge", "Si", "Si", "Si", "Si", "Si", "Ge", "Ge", "Ge", "Ge", "Ge", "Si", "Si", "Si", "Si", "Si", "Ge", "Ge", "Ge", "Ge", "Ge", "Ge", "Ge", "Si", "Ge", "Si", "Ge", "Si", "Ge", "Si", "Si", "Si", "Ge", "Ge", "Si", "Si", "Ge", "Si", "Ge", "Ge", "Si", "Ge", "Si", "Ge", "Ge", "Si", "Si", "Ge", "Si", "Ge", "Si", "Nb", "Nb", "Nb", "Nb", "Nb", "Nb", "Nb", "Nb", "Nb", "Nb", "Nb", "Nb", "Nb", "N", "N", "N", "N", "N", "N", "N", "N", "N", "N", "N", "N", "N", "N", "N", "N", "N", "N", "N", "N", "N", "N", "N", "N", "Nb", "Nb", "Nb", "Nb", "Nb", "Nb", "Nb", "Nb", "Nb", "Nb", "Nb", "Nb", "Cr", "Cr", "Cr", "Cr", "Cr", "Cr", "Cr", "Cr", "Cr", "Cr", "Cr", "Cr", "Cr", "Cr", "Cr", "Cr", "Cr", "Cr", "Cr", "Cr", "Cr", "Cr", "Cr", "Cr", "Nb", "Nb", "Nb", "Nb", "Nb", "Nb", "Nb", "Nb", "Nb", "Nb", "Nb", "Nb", "N", "N", "N", "N", "N", "N", "N", "N", "N", "N", "N", "N", "N", "N", "N", "N", "N", "N", "N", "N", "N", "N", "N", "N", "Nb", "Nb", "Nb", "Nb", "Nb", "Nb", "Nb", "Nb", "Nb", "Nb", "Nb", "Nb", "Cr", "Cr", "Cr", "Cr", "Cr", "Cr", "Cr", "Cr", "Cr", "Cr", "Cr", "Cr", "Cr", "Cr", "Cr", "Cr", "Cr", "Cr", "Cr", "Cr", "Cr", "Cr", "Cr", "Cr"], "cartesian_positions_angstrom": [[-6.898, 3.219, -18.893], [-4.936, -9.72, -18.862], [-9.794, -5.086, -18.861], [-3.959, 2.292, -18.849], [-4.931, -0.503, -18.846], [-2.029, -1.399, -18.84], [-7.905, 0.435, -18.837], [-6.9, -5.978, -18.822], [-3.922, -6.921, -18.82], [-2.993, -4.175, -18.832], [-5.922, -3.238, -18.831], [-8.825, -2.305, -18.815], [-3.956, -2.333, -18.634], [-9.834, -0.473, -18.613], [-5.923, 1.365, -18.612], [-7.868, 5.063, -18.611], [-10.799, -3.248, -18.594], [-7.874, -4.155, -18.608], [-8.862, 2.309, -18.597], [-8.856, -6.954, -18.595], [-6.89, -1.386, -18.614], [-4.939, -5.099, -18.579], [-5.911, -7.849, -18.556], [-2.979, 0.454, -18.563], [-5.94, -3.209, -16.651], [-4.907, -9.722, -16.634], [-9.783, -5.083, -16.625], [-4.948, -0.542, -16.606], [-7.909, 0.437, -16.599], [-3.051, -4.145, -16.593], [-6.911, 3.215, -16.576], [-3.957, 2.289, -16.571], [-2.074, -1.389, -16.559], [-6.878, -5.962, -16.523], [-3.908, -6.947, -16.518], [-8.806, -2.297, -16.513], [-5.916, -7.925, -16.381], [-10.711, -3.234, -16.389], [-7.911, 5.062, -16.345], [-5.911, 1.388, -16.346], [-8.936, 2.314, -16.308], [-8.841, -6.914, -16.284], [-2.974, 0.461, -16.166], [-4.936, -5.092, -16.157], [-6.944, -1.385, -16.052], [-4.033, -2.278, -15.897], [-9.86, -0.413, -15.81], [-7.865, -4.202, -15.794], [-6.916, 3.257, -14.378], [-5.765, -3.455, -14.075], [-8.866, -6.027, -13.862], [-3.729, -5.397, -13.831], [-5.91, -9.567, -13.818], [-9.877, -3.742, -13.801], [-1.651, -3.934, -13.79], [-11.686, -5.366, -13.791], [-3.747, -0.378, -13.753], [-7.87, -0.352, -13.723], [-5.779, 0.924, -13.726], [-5.925, -8.212, -11.858], [-5.854, 2.692, -11.864], [-3.936, -6.809, -11.848], [-7.908, -6.874, -11.821], [-7.83, 4.161, -11.804], [-5.839, -2.781, -11.766], [-9.835, -2.687, -11.711], [-1.881, -2.829, -11.684], [-7.828, -1.444, -11.637], [-3.826, -1.471, -11.646], [-5.862, -9.637, -9.878], [-7.831, 5.565, -9.852], [-5.876, -4.169, -9.817], [-5.883, 1.368, -9.836], [-7.856, -5.522, -9.838], [-9.812, -4.14, -9.808], [-3.931, -5.546, -9.808], [-3.88, 0.034, -9.802], [-1.939, -4.213, -9.753], [-7.821, -0.023, -9.746], [-5.878, 2.782, -7.884], [-5.875, -8.313, -7.866], [-5.866, -2.774, -7.852], [-9.804, -2.774, -7.832], [-1.959, -2.768, -7.839], [-7.842, 4.168, -7.877], [-7.838, -6.92, -7.875], [-3.91, -1.367, -7.843], [-3.918, -6.93, -7.846], [-7.828, -1.405, -7.804], [-3.922, 0.008, -5.878], [-7.837, -5.55, -5.893], [-0.002, -0.003, -5.894], [-3.916, -5.544, -5.883], [-7.835, 0.007, -5.87], [-5.873, -4.16, -5.887], [-5.878, 1.401, -5.9], [-1.955, -4.156, -5.878], [-1.958, 1.391, -5.893], [-9.8, -4.167, -5.878], [-5.881, -8.317, -3.921], [-5.881, -2.772, -3.921], [-9.802, -2.772, -3.921], [-1.96, -2.772, -3.921], [-5.881, 2.772, -3.921], [-3.921, -1.386, -3.921], [-7.841, -6.931, -3.921], [-7.841, 4.158, -3.921], [-3.921, -6.931, -3.921], [-7.841, -1.386, -3.921], [-3.921, -5.545, -1.96], [-3.921, 0.0, -1.96], [-7.841, 0.0, -1.96], [-11.762, -5.545, -1.96], [-7.841, -5.545, -1.96], [-1.96, 1.386, -1.96], [-5.881, -4.158, -1.96], [-9.802, -4.158, -1.96], [-1.96, -4.158, -1.96], [-5.881, 1.386, -1.96], [-1.96, -2.772, 0.0], [-5.881, -8.317, 0.0], [-5.881, 2.772, 0.0], [-9.802, -2.772, 0.0], [-5.881, -2.772, 0.0], [-3.921, -6.931, 0.0], [-3.921, -1.386, 0.0], [-7.841, -1.386, 0.0], [-7.841, 4.158, 0.0], [-7.841, -6.931, 0.0], [-11.762, -5.545, 1.96], [-3.921, -5.545, 1.96], [-7.841, -5.545, 1.96], [-7.841, 0.0, 1.96], [-3.921, 0.0, 1.96], [-1.96, -4.158, 1.96], [-1.96, 1.386, 1.96], [-5.881, 1.386, 1.96], [-9.802, -4.158, 1.96], [-5.881, -4.158, 1.96], [-9.802, -2.772, 3.921], [-1.96, -2.772, 3.921], [-5.881, -2.772, 3.921], [-5.881, 2.772, 3.921], [-5.881, -8.317, 3.921], [-7.841, 4.158, 3.921], [-3.921, -6.931, 3.921], [-7.841, -6.931, 3.921], [-7.841, -1.386, 3.921], [-3.921, -1.386, 3.921], [-7.832, 0.004, 5.875], [-0.0, -0.021, 5.904], [-3.934, 0.012, 5.861], [-7.86, -5.551, 5.892], [-3.919, -5.541, 5.902], [-9.817, -4.159, 5.874], [-1.953, -4.156, 5.891], [-5.89, -4.169, 5.894], [-5.885, 1.409, 5.918], [-1.952, 1.374, 5.861], [-3.927, -1.408, 7.78], [-7.846, -1.4, 7.815], [-5.878, -8.298, 7.785], [-7.848, -6.961, 7.843], [-9.809, -2.759, 7.82], [-3.938, -6.918, 7.881], [-1.964, -2.762, 7.851], [-7.839, 4.152, 7.898], [-5.872, -2.78, 7.863], [-5.899, 2.758, 7.938], [-3.934, 0.038, 9.652], [-1.976, 1.348, 9.647], [-9.748, -4.211, 9.703], [-7.906, -0.001, 9.747], [-7.811, -5.584, 9.797], [-1.987, -4.142, 9.808], [-7.835, 5.566, 9.843], [-5.907, -4.114, 9.863], [-5.925, 1.354, 9.904], [-3.922, -5.575, 9.916], [-3.805, -1.057, 11.702], [-5.975, -8.679, 11.745], [-7.907, -1.212, 11.782], [-3.902, -7.315, 11.787], [-9.698, -3.094, 11.804], [-5.795, -2.452, 11.829], [-7.19, -6.506, 11.886], [-2.735, -3.272, 11.916], [-7.83, 5.083, 12.213], [-5.957, 1.732, 12.345], [-4.926, -4.893, 12.41], [-3.951, 2.58, 13.911], [-2.009, -1.25, 13.918], [-9.906, -4.856, 13.954], [-7.808, 0.642, 13.963], [-4.914, -0.24, 14.067], [-4.982, -9.519, 14.053], [-8.884, -2.111, 14.197], [-6.9, 3.441, 14.255], [-2.922, -3.972, 14.352], [-6.958, -5.78, 14.359], [-3.962, -6.735, 14.365], [-5.921, -3.018, 14.373], [-2.977, 0.666, 14.549], [-9.775, -0.264, 14.572], [-7.948, -3.945, 14.572], [-4.941, -4.878, 14.604], [-8.798, 2.51, 14.625], [-5.93, -7.676, 14.624], [-8.924, -6.716, 14.631], [-3.945, -2.08, 14.635], [-10.84, -3.108, 14.645], [-6.888, -1.114, 14.648], [-5.873, 1.57, 14.693], [-7.929, 5.315, 14.712], [-8.863, -2.103, 16.584], [-3.959, 2.519, 16.608], [-6.9, 3.44, 16.613], [-1.999, -1.18, 16.612], [-4.931, -0.26, 16.627], [-6.901, -5.79, 16.624], [-2.977, -3.961, 16.625], [-4.951, -9.49, 16.641], [-9.846, -4.888, 16.652], [-7.872, 0.684, 16.648], [-5.926, -3.029, 16.628], [-3.952, -6.723, 16.633], [-2.981, 0.67, 16.824], [-8.876, -6.729, 16.867], [-8.846, 2.526, 16.868], [-3.94, -2.082, 16.864], [-5.939, -7.667, 16.864], [-9.808, -0.252, 16.869], [-7.912, -3.951, 16.87], [-7.9, 5.3, 16.876], [-10.825, -3.057, 16.876], [-5.898, 1.587, 16.879], [-6.901, -1.151, 16.875], [-4.938, -4.874, 16.92], [-6.898, 3.445, 18.653], [-3.956, 2.518, 18.647], [-4.945, -9.494, 18.662], [-7.876, 0.675, 18.666], [-4.932, -0.249, 18.656], [-2.0, -1.172, 18.649], [-8.859, -2.099, 18.638], [-5.921, -3.019, 18.642], [-2.973, -3.944, 18.648], [-9.841, -4.874, 18.668], [-6.903, -5.799, 18.646], [-3.956, -6.723, 18.644], [-8.856, -6.724, 19.905], [-5.919, -7.646, 19.904], [-10.818, -3.023, 19.905], [-5.916, 1.597, 19.907], [-2.977, 0.671, 19.901], [-7.878, 5.289, 19.908], [-6.897, -1.18, 19.905], [-3.956, -2.1, 19.904], [-8.859, 2.521, 19.906], [-7.876, -3.949, 19.903], [-4.937, -4.873, 19.906], [-9.838, -0.254, 19.903], [-6.898, 3.442, 21.657], [-3.958, 2.518, 21.654], [-4.938, -9.494, 21.655], [-7.878, 0.669, 21.656], [-4.938, -0.255, 21.656], [-1.998, -1.179, 21.655], [-8.857, -2.102, 21.653], [-5.918, -3.026, 21.653], [-2.978, -3.951, 21.653], [-9.838, -4.874, 21.655], [-6.897, -5.797, 21.652], [-3.958, -6.721, 21.653], [-8.858, -6.723, 21.95], [-5.918, -7.647, 21.947], [-10.818, -3.027, 21.949], [-5.918, 1.592, 21.952], [-2.978, 0.669, 21.948], [-7.878, 5.29, 21.95], [-6.897, -1.179, 21.952], [-3.958, -2.103, 21.949], [-8.858, 2.516, 21.95], [-7.878, -3.951, 21.948], [-4.938, -4.875, 21.949], [-9.838, -0.255, 21.948], [-6.899, 3.443, 23.989], [-3.959, 2.519, 23.989], [-4.94, -9.493, 23.988], [-7.879, 0.67, 23.995], [-4.938, -0.254, 23.996], [-1.998, -1.177, 23.989], [-8.859, -2.1, 23.994], [-5.918, -3.025, 23.995], [-2.978, -3.95, 23.99], [-9.838, -4.873, 23.988], [-6.899, -5.796, 23.99], [-3.959, -6.721, 23.987], [-8.859, -6.72, 24.286], [-5.919, -7.643, 24.287], [-10.82, -3.023, 24.287], [-5.919, 1.594, 24.291], [-2.979, 0.672, 24.288], [-7.879, 5.294, 24.284], [-6.898, -1.177, 24.297], [-3.96, -2.101, 24.292], [-8.86, 2.52, 24.288], [-7.878, -3.946, 24.292], [-4.939, -4.871, 24.291], [-9.84, -0.253, 24.291], [-6.897, 3.444, 26.032], [-3.957, 2.52, 26.033], [-4.939, -9.491, 26.031], [-7.874, 0.671, 26.042], [-4.938, -0.252, 26.042], [-1.997, -1.172, 26.032], [-8.856, -2.098, 26.039], [-5.917, -3.018, 26.04], [-2.976, -3.944, 26.033], [-9.84, -4.87, 26.032], [-6.897, -5.796, 26.035], [-3.958, -6.722, 26.028], [-8.859, -6.723, 27.269], [-5.924, -7.648, 27.292], [-10.819, -3.028, 27.29], [-5.917, 1.594, 27.295], [-2.976, 0.672, 27.282], [-7.878, 5.294, 27.273], [-6.893, -1.172, 27.322], [-3.949, -2.094, 27.304], [-8.852, 2.524, 27.279], [-7.88, -3.947, 27.298], [-4.936, -4.873, 27.289], [-9.83, -0.251, 27.29]]}, "structure_relaxed_in_r2scan": {"lattice_angstrom": [[-7.841, 5.545, 0.0], [-3.921, -11.089, 0.0], [-0.979, 6.542, 47.823]], "species": ["Nb", "Nb", "Nb", "Nb", "Nb", "Nb", "Nb", "Nb", "Nb", "Nb", "Nb", "Nb", "N", "N", "N", "N", "N", "N", "N", "N", "N", "N", "N", "N", "N", "N", "N", "N", "N", "N", "N", "N", "N", "N", "N", "N", "Nb", "Nb", "Nb", "Nb", "Nb", "Nb", "Nb", "Nb", "Nb", "Nb", "Nb", "Nb", "Nb", "Ge", "Si", "Si", "Ge", "Ge", "Ge", "Si", "Si", "Si", "Ge", "Si", "Si", "Ge", "Ge", "Ge", "Si", "Si", "Si", "Ge", "Ge", "Ge", "Si", "Ge", "Ge", "Si", "Ge", "Si", "Si", "Ge", "Si", "Si", "Si", "Si", "Si", "Si", "Ge", "Ge", "Ge", "Ge", "Ge", "Si", "Si", "Si", "Si", "Si", "Ge", "Ge", "Ge", "Ge", "Ge", "Si", "Si", "Si", "Si", "Si", "Ge", "Ge", "Ge", "Ge", "Ge", "Si", "Si", "Si", "Si", "Si", "Ge", "Ge", "Ge", "Ge", "Ge", "Si", "Si", "Si", "Si", "Si", "Ge", "Ge", "Ge", "Ge", "Ge", "Si", "Si", "Si", "Si", "Si", "Ge", "Ge", "Ge", "Ge", "Ge", "Si", "Si", "Si", "Si", "Si", "Ge", "Ge", "Ge", "Ge", "Ge", "Si", "Si", "Si", "Si", "Si", "Ge", "Ge", "Ge", "Ge", "Ge", "Ge", "Ge", "Si", "Ge", "Si", "Ge", "Si", "Ge", "Si", "Si", "Si", "Ge", "Ge", "Si", "Si", "Ge", "Si", "Ge", "Ge", "Si", "Ge", "Si", "Ge", "Ge", "Si", "Si", "Ge", "Si", "Ge", "Si", "Nb", "Nb", "Nb", "Nb", "Nb", "Nb", "Nb", "Nb", "Nb", "Nb", "Nb", "Nb", "Nb", "N", "N", "N", "N", "N", "N", "N", "N", "N", "N", "N", "N", "N", "N", "N", "N", "N", "N", "N", "N", "N", "N", "N", "N", "Nb", "Nb", "Nb", "Nb", "Nb", "Nb", "Nb", "Nb", "Nb", "Nb", "Nb", "Nb", "Cr", "Cr", "Cr", "Cr", "Cr", "Cr", "Cr", "Cr", "Cr", "Cr", "Cr", "Cr", "Cr", "Cr", "Cr", "Cr", "Cr", "Cr", "Cr", "Cr", "Cr", "Cr", "Cr", "Cr", "Nb", "Nb", "Nb", "Nb", "Nb", "Nb", "Nb", "Nb", "Nb", "Nb", "Nb", "Nb", "N", "N", "N", "N", "N", "N", "N", "N", "N", "N", "N", "N", "N", "N", "N", "N", "N", "N", "N", "N", "N", "N", "N", "N", "Nb", "Nb", "Nb", "Nb", "Nb", "Nb", "Nb", "Nb", "Nb", "Nb", "Nb", "Nb", "Cr", "Cr", "Cr", "Cr", "Cr", "Cr", "Cr", "Cr", "Cr", "Cr", "Cr", "Cr", "Cr", "Cr", "Cr", "Cr", "Cr", "Cr", "Cr", "Cr", "Cr", "Cr", "Cr", "Cr"], "cartesian_positions_angstrom": [[-6.899, 3.381, -18.852], [-4.92, -9.528, -18.829], [-9.825, -4.918, -18.806], [-3.937, 2.468, -18.802], [-4.959, -0.355, -18.824], [-2.018, -1.261, -18.801], [-7.891, 0.58, -18.804], [-6.887, -5.857, -18.806], [-3.943, -6.791, -18.811], [-2.991, -4.024, -18.804], [-5.933, -3.091, -18.811], [-8.86, -2.17, -18.782], [-3.963, -2.18, -18.576], [-9.836, -0.322, -18.548], [-5.914, 1.527, -18.568], [-7.887, 5.228, -18.569], [-10.814, -3.092, -18.58], [-7.88, -4.016, -18.569], [-8.85, 2.448, -18.558], [-8.866, -6.787, -18.562], [-6.907, -1.246, -18.589], [-4.938, -4.942, -18.545], [-5.913, -7.702, -18.582], [-2.98, 0.603, -18.536], [-5.98, -3.086, -16.624], [-4.911, -9.492, -16.614], [-9.822, -4.902, -16.556], [-4.984, -0.392, -16.601], [-7.88, 0.573, -16.535], [-3.042, -4.01, -16.578], [-6.902, 3.388, -16.536], [-3.917, 2.462, -16.504], [-2.034, -1.253, -16.518], [-6.83, -5.872, -16.576], [-3.907, -6.798, -16.604], [-8.859, -2.17, -16.48], [-5.841, -7.743, -15.95], [-10.805, -3.074, -15.949], [-7.857, 5.256, -16.275], [-5.946, 1.525, -16.298], [-8.89, 2.475, -16.236], [-8.822, -6.807, -16.231], [-2.986, 0.604, -16.306], [-4.941, -4.935, -16.133], [-6.928, -1.285, -15.95], [-4.031, -2.129, -15.953], [-9.864, -0.262, -15.903], [-7.864, -4.084, -15.878], [-6.892, 3.386, -14.324], [-5.888, -3.26, -14.157], [-8.606, -6.046, -13.831], [-3.97, -6.644, -14.295], [-5.967, -9.592, -13.796], [-9.645, -3.844, -13.64], [-1.371, -3.853, -13.81], [-11.652, -5.234, -13.765], [-3.82, -0.355, -13.814], [-7.927, -0.393, -13.67], [-5.863, 0.946, -13.721], [-5.905, -8.351, -11.748], [-5.852, 2.696, -11.821], [-3.936, -6.977, -11.862], [-7.846, -6.956, -11.746], [-7.872, 4.171, -11.802], [-5.88, -2.785, -11.784], [-9.798, -2.753, -11.581], [-1.935, -2.845, -11.721], [-7.844, -1.446, -11.573], [-3.879, -1.466, -11.7], [-5.882, -9.737, -9.803], [-7.825, 5.516, -9.805], [-5.872, -4.198, -9.844], [-5.892, 1.362, -9.81], [-7.836, -5.57, -9.793], [-9.796, -4.215, -9.728], [-3.932, -5.59, -9.88], [-3.913, -0.019, -9.796], [-1.968, -4.212, -9.772], [-7.839, -0.001, -9.717], [-5.87, 2.765, -7.856], [-5.867, -8.343, -7.844], [-5.877, -2.804, -7.864], [-9.804, -2.79, -7.81], [-1.979, -2.795, -7.837], [-7.85, 4.122, -7.852], [-7.824, -6.952, -7.838], [-3.933, -1.402, -7.836], [-3.92, -6.946, -7.878], [-7.833, -1.419, -7.802], [-3.922, -0.007, -5.882], [-7.835, -5.554, -5.883], [-0.002, -0.017, -5.891], [-3.921, -5.561, -5.899], [-7.837, -0.005, -5.87], [-5.876, -4.168, -5.886], [-5.879, 1.383, -5.886], [-1.964, -4.171, -5.875], [-1.957, 1.374, -5.879], [-9.804, -4.175, -5.865], [-5.881, -8.317, -3.921], [-5.881, -2.772, -3.921], [-9.802, -2.772, -3.921], [-1.96, -2.772, -3.921], [-5.881, 2.772, -3.921], [-3.921, -1.386, -3.921], [-7.841, -6.931, -3.921], [-7.841, 4.158, -3.921], [-3.921, -6.931, -3.921], [-7.841, -1.386, -3.921], [-3.921, -5.545, -1.96], [-3.921, 0.0, -1.96], [-7.841, 0.0, -1.96], [-11.762, -5.545, -1.96], [-7.841, -5.545, -1.96], [-1.96, 1.386, -1.96], [-5.881, -4.158, -1.96], [-9.802, -4.158, -1.96], [-1.96, -4.158, -1.96], [-5.881, 1.386, -1.96], [-1.96, -2.772, 0.0], [-5.881, -8.317, 0.0], [-5.881, 2.772, 0.0], [-9.802, -2.772, 0.0], [-5.881, -2.772, 0.0], [-3.921, -6.931, 0.0], [-3.921, -1.386, 0.0], [-7.841, -1.386, 0.0], [-7.841, 4.158, 0.0], [-7.841, -6.931, 0.0], [-11.762, -5.545, 1.96], [-3.921, -5.545, 1.96], [-7.841, -5.545, 1.96], [-7.841, 0.0, 1.96], [-3.921, 0.0, 1.96], [-1.96, -4.158, 1.96], [-1.96, 1.386, 1.96], [-5.881, 1.386, 1.96], [-9.802, -4.158, 1.96], [-5.881, -4.158, 1.96], [-9.802, -2.772, 3.921], [-1.96, -2.772, 3.921], [-5.881, -2.772, 3.921], [-5.881, 2.772, 3.921], [-5.881, -8.317, 3.921], [-7.841, 4.158, 3.921], [-3.921, -6.931, 3.921], [-7.841, -6.931, 3.921], [-7.841, -1.386, 3.921], [-3.921, -1.386, 3.921], [-7.83, -0.003, 5.884], [0.003, -0.015, 5.903], [-3.928, 0.009, 5.86], [-7.86, -5.546, 5.88], [-3.913, -5.533, 5.889], [-9.816, -4.154, 5.881], [-1.947, -4.158, 5.881], [-5.891, -4.17, 5.889], [-5.885, 1.4, 5.912], [-1.953, 1.372, 5.855], [-3.919, -1.41, 7.779], [-7.845, -1.388, 7.849], [-5.881, -8.287, 7.763], [-7.853, -6.954, 7.82], [-9.796, -2.761, 7.838], [-3.934, -6.923, 7.851], [-1.96, -2.769, 7.837], [-7.837, 4.149, 7.89], [-5.868, -2.772, 7.844], [-5.898, 2.757, 7.919], [-3.923, 0.062, 9.628], [-1.967, 1.368, 9.626], [-9.766, -4.195, 9.749], [-7.869, 0.002, 9.799], [-7.823, -5.577, 9.767], [-1.97, -4.144, 9.797], [-7.844, 5.572, 9.831], [-5.916, -4.108, 9.845], [-5.902, 1.382, 9.91], [-3.897, -5.583, 9.863], [-3.782, -1.019, 11.692], [-5.968, -8.651, 11.718], [-7.948, -1.236, 11.852], [-3.902, -7.316, 11.771], [-9.704, -3.075, 11.864], [-5.786, -2.413, 11.805], [-7.249, -6.57, 11.86], [-2.72, -3.215, 11.883], [-7.843, 5.123, 12.211], [-5.93, 1.737, 12.346], [-4.93, -4.866, 12.377], [-3.981, 2.581, 13.951], [-1.982, -1.244, 13.931], [-9.911, -4.824, 13.996], [-7.803, 0.642, 14.005], [-4.917, -0.228, 14.008], [-4.968, -9.533, 14.001], [-8.856, -2.094, 14.432], [-6.899, 3.452, 14.188], [-2.942, -3.963, 14.287], [-6.929, -5.773, 14.288], [-3.99, -6.723, 14.35], [-5.897, -2.992, 14.319], [-2.974, 0.673, 14.531], [-9.8, -0.236, 14.55], [-7.912, -3.958, 14.558], [-4.943, -4.857, 14.59], [-8.79, 2.517, 14.631], [-5.92, -7.675, 14.587], [-8.923, -6.707, 14.625], [-3.941, -2.058, 14.609], [-10.865, -3.092, 14.651], [-6.858, -1.099, 14.672], [-5.863, 1.593, 14.657], [-7.938, 5.303, 14.674], [-8.859, -2.096, 16.6], [-3.954, 2.524, 16.607], [-6.896, 3.449, 16.598], [-1.999, -1.17, 16.622], [-4.927, -0.243, 16.636], [-6.889, -5.798, 16.612], [-2.984, -3.939, 16.618], [-4.946, -9.489, 16.645], [-9.84, -4.877, 16.637], [-7.874, 0.687, 16.632], [-5.925, -3.016, 16.621], [-3.952, -6.716, 16.622], [-2.975, 0.677, 16.839], [-8.872, -6.723, 16.858], [-8.843, 2.535, 16.861], [-3.944, -2.073, 16.861], [-5.929, -7.663, 16.86], [-9.82, -0.226, 16.859], [-7.892, -3.964, 16.859], [-7.892, 5.3, 16.865], [-10.843, -3.056, 16.879], [-5.904, 1.6, 16.866], [-6.872, -1.136, 16.885], [-4.939, -4.863, 16.907], [-6.896, 3.449, 18.646], [-3.959, 2.524, 18.646], [-4.951, -9.492, 18.665], [-7.881, 0.68, 18.657], [-4.924, -0.242, 18.662], [-1.995, -1.171, 18.653], [-8.858, -2.096, 18.619], [-5.916, -3.019, 18.638], [-2.98, -3.942, 18.643], [-9.834, -4.869, 18.658], [-6.893, -5.796, 18.639], [-3.956, -6.715, 18.634], [-8.856, -6.719, 19.884], [-5.921, -7.642, 19.884], [-10.818, -3.02, 19.886], [-5.916, 1.603, 19.887], [-2.977, 0.677, 19.885], [-7.879, 5.295, 19.888], [-6.897, -1.17, 19.887], [-3.955, -2.094, 19.886], [-8.859, 2.527, 19.885], [-7.881, -3.943, 19.883], [-4.936, -4.868, 19.885], [-9.834, -0.248, 19.882], [-6.898, 3.449, 21.633], [-3.958, 2.525, 21.632], [-4.936, -9.486, 21.635], [-7.877, 0.675, 21.633], [-4.938, -0.249, 21.634], [-1.997, -1.172, 21.634], [-8.857, -2.096, 21.629], [-5.918, -3.022, 21.631], [-2.978, -3.946, 21.63], [-9.839, -4.867, 21.633], [-6.895, -5.789, 21.63], [-3.958, -6.715, 21.63], [-8.857, -6.715, 21.923], [-5.919, -7.64, 21.924], [-10.817, -3.018, 21.925], [-5.918, 1.601, 21.926], [-2.977, 0.677, 21.924], [-7.878, 5.298, 21.926], [-6.898, -1.173, 21.924], [-3.957, -2.097, 21.924], [-8.859, 2.524, 21.924], [-7.879, -3.944, 21.923], [-4.937, -4.868, 21.926], [-9.838, -0.248, 21.922], [-6.897, 3.449, 23.953], [-3.957, 2.526, 23.956], [-4.937, -9.487, 23.958], [-7.878, 0.675, 23.955], [-4.938, -0.248, 23.955], [-1.997, -1.172, 23.956], [-8.857, -2.096, 23.955], [-5.918, -3.022, 23.954], [-2.977, -3.945, 23.954], [-9.839, -4.867, 23.956], [-6.897, -5.791, 23.956], [-3.958, -6.717, 23.953], [-8.857, -6.714, 24.246], [-5.918, -7.638, 24.25], [-10.817, -3.017, 24.25], [-5.917, 1.601, 24.247], [-2.977, 0.678, 24.247], [-7.878, 5.298, 24.246], [-6.898, -1.174, 24.245], [-3.958, -2.098, 24.245], [-8.858, 2.524, 24.245], [-7.879, -3.945, 24.25], [-4.937, -4.869, 24.248], [-9.84, -0.25, 24.247], [-6.898, 3.447, 25.991], [-3.956, 2.522, 25.996], [-4.941, -9.489, 25.996], [-7.879, 0.679, 25.993], [-4.936, -0.246, 25.992], [-1.997, -1.171, 25.996], [-8.854, -2.097, 25.997], [-5.916, -3.018, 25.992], [-2.975, -3.944, 25.993], [-9.839, -4.869, 25.994], [-6.901, -5.791, 25.997], [-3.957, -6.716, 25.993], [-8.854, -6.718, 27.223], [-5.913, -7.643, 27.24], [-10.817, -3.02, 27.245], [-5.916, 1.6, 27.232], [-2.979, 0.676, 27.234], [-7.892, 5.293, 27.216], [-6.901, -1.17, 27.22], [-3.945, -2.09, 27.218], [-8.856, 2.525, 27.225], [-7.878, -3.944, 27.257], [-4.937, -4.867, 27.241], [-9.841, -0.246, 27.235]]}}], "notes_on_the_results": {"notes": ["the search could add or remove atoms at the chemical potentials given, as if from a reservoir, and the interface energy includes what that gained; had the two crystals been their only source, with pure elements left over, the same cells would give 2.10 J/m², or less if those elements reacted in turn"]}, "run_times": ["structure search with the learned potential PET-MAD, 3 runs (201 to 334 atoms): 1,214 to 1,785 s each on 16 vCPUs (AMD EPYC).", "r²SCAN relaxation in our DFT code (334 atoms): 897 s on 60 vCPUs (Intel Xeon).", "r²SCAN single point in our DFT code (334 atoms): 1,867 s on 60 vCPUs (AMD EPYC)."]}